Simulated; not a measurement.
{"formula": "Ag5Co3F12", "space_group": "P-62m", "property": "magnetic ground state among collinear orders", "method": {"name": "r²SCAN+U (U = 2.3 eV on Co)", "program": "dft", "known_error": "On oxides and halides with a U in our tests, it told rightly whether a magnet has a net moment or is an antiferromagnet in 158 of 184, missed measured ordered moments by 0.3 μB on average, and gave an order to 10 of 11 that really have none. Its competing phases and elements may have used any of our builds. Put on one zero, their energies agreed within 0.13 meV per atom in nine of ten, but about one magnetic run in fifty ended in another state."}, "notes": ["The moments are spins alone, and a site's is that within a sphere whose radius is about 0.4 of its atom's shortest bond.", "A label such as Ag1 counts that element's sites, in the structure's order."], "caution": "Some of these results are doubtful; see the notes after them.", "structure": {"cell": {"a": 9.888, "c": 3.153}, "sites": [["Ag", "2c", "1/3", "2/3", 0], ["Ag", "3f", 0.2783, 0, 0], ["Co", "3g", 0.658, 0, 0.5], ["F", "3f", 0.5292, 0, 0], ["F", "3f", 0.7923, 0, 0], ["F", "6k", 0.2174, 0.4455, 0.5]], "relaxed_in": "r²SCAN+U (U = 2.3 eV on Co)", "starting_structure": "a calculated one from the Alexandria database"}, "values": {"magnetic_order": "ferromagnetic", "kind_of_order_is_decided_in_this_method": false, "net_moment_μB_per_formula_unit": 10.0, "magnetisation_T": 0.44, "site_moments_μB": {"Ag1": 0.06, "Ag2": 0.03, "Co": 2.76, "F1": 0.08, "F2": 0.08, "F3": 0.07}, "spin_polarisation_at_fermi_level_percent": -97, "whole_band_gap_of_the_insulating_spin_eV": 2.0, "list_of_orders": [{"order": "parallel spins", "energy_meV_per_magnetic_atom": 0}, {"order": "spins opposed in none of the Co–Co pairs at 3.15 Å, 1/3 at 5.64 Å and 2/3 at 5.86 Å", "energy_meV_per_magnetic_atom": 2.2}, {"order": "spins opposed in none of the Co–Co pairs at 3.15 Å, 2/3 at 5.64 Å and none at 5.86 Å", "energy_meV_per_magnetic_atom": 4.2}, {"order": "spins opposed in all of the Co–Co pairs at 3.15 Å, none at 5.64 Å and none at 5.86 Å", "energy_meV_per_magnetic_atom": 4.2}]}, "ground_state": {"method": "r²SCAN+U", "program": "dft", "energy_above_hull_meV_per_atom": 11}, "notes_on_the_results": {"notes": ["By their coarse meshes of k-points, the list's energies can be several meV off.", "The polarisation is averaged over about 0.1 eV, and is negative since it favours the minority spin.", "The magnetic order is undecided, since the lowest states are too close to rank with confidence. One of them has opposed spins and no net moment, and the values are for another.", "This is the lowest state found from 13 collinear starts. The list's distances and energies, per Co, are from rougher runs with fewer k-points, on the structure relaxed from parallel spins. With the two compared states relaxed and with the full k-points, the best other state of short period (spins opposed in all of the pairs at 3.15 Å, none at 5.64 Å and none at 5.86 Å) lies 4.2 meV per Co higher. An order that turns over less often, as with two layers up and two down, or unevenly, as with one spin in four, lies closer to parallel spins, at +2.2 meV per Co with the full k-points, but isn't counted as the best other state. At least one more order whose period is longer than the shortest in its direction lies closer too, and isn't counted either. The list leaves out further states, from +4.4 up.", "The electrons with a U may settle in several states, and this is the lowest that a search found in this cell. The orbitals with a U have less symmetry than the starting structure, and the atoms were free to follow.", "It is a half-metal, with its gap in the majority spin.", "The crystal comes out as a metal with its U, which suits insulators: a U favours moments, and an order of charges or orbitals that would open a gap can be missed."]}}